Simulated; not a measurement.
{"film": "Ti5Si3", "face": "Ti₅Si₃(0001)", "precursor": "TiCpCl3", "co_reactants": ["SiH3N(CH3)2"], "abbreviations": {"CpH": "cyclopentadiene, C5H6", "Cp": "cyclopentadienyl, C5H5"}, "about": "A calculated cycle of thermal atomic layer deposition (ALD), in growth on one face of the film itself, so it says nothing of nucleation on another material. Its values are calculated, and use a measurement only where they say so. The precursor and the process may never have been tried, and volatility wasn't calculated. * marks an adsorbed species, (g) a gas and (s) a solid. Formulas show which atoms are joined, and no multiple bonds.", "caveat": "In rev-vdW-DF2's tests of this slab with Cl, CO and an adatom, a finer k-mesh than the energies' moved an energy of adsorption by up to 0.005 eV (0.2%), and more held layers by 0.08 eV (3.8%), where the percentages are of those energies' mean size. The moments lie in the slab's held underside, and the calculated crystal has none. They vary by a few μB a cell with the method and the k-mesh, at little cost in energy. r²SCAN+rVV10 would make the clean slab a stronger magnet, and 10 meV an atom lower than without spin, but that state isn't used.", "series": ["Thermal ALD on Ti₅Si₃(0001) with SiH3N(CH3)2, in which the metal's precursor changes", "Thermal ALD on Ti₅Si₃(0001) from TiCpCl3, in which the co-reactant changes", "Thermal ALD from TiCpCl3 and SiH3N(CH3)2, in which the film or its face changes"], "conditions": "TiCpCl3 at 10 Pa for 2 s, then SiH3N(CH3)2 at 100 Pa for 10 s, each followed by 5 s in vacuum.", "method": {"slab": "The slab was cut from the crystal at rev-vdW-DF2's lattice (a = 7.444, c = 5.105 Å), and is 7.7 Å thick, with its lowest 53% of atoms held and Si and Ti outermost. In rev-vdW-DF2 it had the lowest surface energy of 13 endings of 3 low-index faces that aren't polar, each in its smallest cell, at chemical potentials midway between those of the film's equilibria with its two neighbouring solids. It's a magnet in rev-vdW-DF2, with up to 0.3 μB on an atom, and the learned potentials that proposed its structures take no spin.", "dft": "Plane-wave PAW DFT in our DFT code. Each adsorbed fragment and each step was calculated alone on a slab about 11 to 14 Å wide. Learned potentials proposed poses and paths, and rev-vdW-DF2 gave the structures and the adsorbates' harmonic vibrations. r²SCAN+rVV10, optB88-vdW and RPBE are single points on those. optB88-vdW is close kin to rev-vdW-DF2, so their agreement shows little. RPBE has no dispersion, and can leave a molecule unbound on those structures, which acts as a false barrier to its landing, so its kinetics means little for bulky precursors. r²SCAN+rVV10 would make this slab a magnet, so for states with a moment it ran without spin, and rev-vdW-DF2's change with spin was added. ", "network": "The steps were listed by rule: the loss of each ligand, the scissions of small fragments, chosen transfers of H and of ligands, and the ways to volatile products. A step outside that list may be faster. A metal complex or silane that any of our cycles doses is taken only in the pose in which it lands, even where a step makes it on the face. Some have a form that is lower by 0.2 to about 2 eV, so such a step can be far too slow. A larger ligand breaks down only by the one or two routes that a rough search with the learned potential PET-MAD found easiest, and takes H in one order. That choice matters: for one Ru precursor, adding other cycles' carbon fragments cut the growth 7 to 600 times, and the precursor's own deposition thousands of times.", "rates": "Harmonic transition-state theory, on the adsorbates' own modes less a saddle's lowest, with those under 50 cm⁻¹ raised to that, and ideal gases with their full entropy. There's no tunnelling, and equivalent paths count once. Diffusion and a molecule's landing in its adsorbed state are assumed to have no barrier. An atom joins or leaves a solid, with no barrier, as a bare adatom. On a flat face a lone one usually lies well above the solid, so the last ligand may leave more easily at a real step or island. A metal atom can also do so with one of the face's O, as at a kink, and in a further run with one halogen. Either can give etching, which may or may not be real. Where DFT's layers of a compound film's own elements, or of Al or Zn, gather into islands, atoms also pass straight between those and the solids, which can speed etching as well as growth, though a step's values are a lone adatom's. Other atoms first have to leave theirs.", "simulation": "Our own mean-field rate equations, with 15 sites a nm² and nothing fitted to measurements, ran from the clean face for up to 100 cycles. Residues can go on building up for thousands, so even a growth that isn't marked as still changing may later fall, or stop. By-products never return, one with a metal, Si or B but no C or H leaves no faster than its vapour pressure in that functional allows (where it isn't also a reactant, and the calculated solids and 100 Pa of O2 can make it up; RPBE's is often many powers of ten above the others', and can give false etching), and the face keeps its structure. In a cycle, residues stay on top and block the face, and a solid that their chemical potentials favour is only noted. The precursor was also run by itself, on the steps that all its cycles on this face share, and once more with its metal's carbides, nitrides, oxides and phosphides free to grow and one atomic layer of the film within reach. Any carbon of its own can also become graphite, with no barrier, in a third such run, and in no other. In those three its own O, and its N except on a nitride, are crowded as its other fragments are. No other solid has a surface of its own, so the model can miss the growth of an oxide that ends a real window. The cycles ended sooner only where they repeated exactly, or were very slow to integrate. Any others are marked as still changing if their deposit varied by over 5% plus 0.005 atoms a nm² in the last 30, unless they swing. A swing's mean can depend on the time steps. The metal and each calculated compound of the film's two elements can grow, with no barrier to nucleation or to mixing, though a bare metal atom reaches a compound only through its pure solid, and one atomic layer of the earlier film can react in each cycle, or in the whole of a reactant's run by itself. Many windows rest on that depth. Si or B that nothing takes up stays adsorbed, so its dose limits itself by assumption. Bare foreign adatoms that are under 1e-20 a site name no solid, unless the face also holds islands of them, or bare carbon chains.", "crowding": "A fragment's binding weakens as in DFT's layers of it, or of one with the same two or more atoms other than H, and steeply beyond the densest, which a small cell can make too sharp for a large ligand. Any other, and NH3, is raised by the layer's spreading pressure times its van der Waals footprint, and if it's volatile by at most its binding. Any attraction in DFT's layers is left out, unless single atoms gather into islands. A gas with a calculated vapour pressure counts as volatile above 1e-4 Pa, a sharp switch that can itself start or stop the growth. Only this cycle's own layers lend their curves, so another cycle on this face may crowd the same fragment differently. A molecule that may lie on top of the layer takes almost no room, so one that evaporates slowly can pile up past a layer. A metal complex's saddle is raised as its reactants are, and any other by the mean of its two sides. There are no hydrogen bonds between unlike species, so NH3 and H2O are hindered too much. In 5678 of our rev-vdW-DF2 calculations of a fragment or a saddle in a layer of another, made after this rule was chosen, the mean rise was 0.52 eV, and 0.80 eV by this rule, whose mean error was 0.50 eV (77% of the rises' mean size). 40% of those layers were of O, CO, Cl or F, and 75% on pure metals. A full layer can jam, since a step's products need their whole size in it, which can give a false lack of growth. Growth can be very sensitive to those sizes: making one residue 7% smaller cut one cycle's a hundredfold, and giving fragments that differ only in H their own sizes, in place of one, moved some onsets by over 200 K, in several functionals alike. The model also assumes that H crowds only H, that bare metal atoms crowd only each other, that a co-reactant's own O, N, halogen, Si, B, Al or Zn species crowd only each other (but for O beside a halide or oxide precursor), and that all the rest crowd each other. In DFT's layers those groups do crowd each other. The assumption stands in for a real layer's defects and for reactions on top of it, so the groups' amounts can add up to more than a real face holds. One further run has a single group. Where a layer was calculated in two cells, and its lone fragment binds more strongly in the wider one than in the narrower, that gain is left out, as is any smaller repulsion."}, "checks_against_measurements": ["This model missed our pass mark against published processes (70% of each outcome right, and temperatures within 50 K, better than guessing their median and 75% in order). So did an earlier version, whose cases guided its changes. It ran at its own doses, on flat faces, and is fitted to no case, but wasn't built blind to any. Growth counted, self-limited or not, at any temperature that the paper tried, unless one foreign solid stayed favoured. The figures are rev-vdW-DF2's. Its new cases are too few for a pass. Of 6 processes that grew the metal, it grew it in 3, but all of those are just old cases with one more dose. In 6 that grew an oxide or a nitride, it grew no metal, but nothing else either. For 7 precursors, its temperatures of decomposition were a mean 219 K from the published ones (42% of the absolute temperature; +162 K with its sign), or 120 K (23%; +40 K) if their carbon can become graphite, against 85 K for guessing their median. Many of the published ones are only upper bounds, and one is disputed. On the old cases, which are no test of the changes, it grew the metal in 19 of the 24 that did (RPBE in 4, and rev-vdW-DF2 in 2 if every adsorbate crowds every other), and wrongly in 3 of the 11 that didn't. It was off by 78 K (16%; +58 K) in 18 lowest reported temperatures of growth, against 47 K for guessing, and by 267 K (50%; +255 K) in 8 of decomposition, or 126 K (24%; +37 K) with graphite, against 86 K. Temperatures outside 50 to 650 °C count as those ends, and without graphite 9 of the 15 precursors didn't decompose below 650 °C. Most of the processes that grew the metal burn the ligands of Ru, Rh or Ir, and none confirms the model's growth from a chloride, or of a silicide or an aluminide.", "The model also missed our pass mark on published processes for Co, Cu, Ni, Pt, W and four nitrides, with no silicide or aluminide among them. They were listed beforehand, but the model was then changed after runs on closely related cycles, and a few weren't calculated. In rev-vdW-DF2 it grew the metal in 13 of 15 that did (7 if every adsorbate crowds every other, and 4 in RPBE), though two of those were only a Cu precursor's own decomposition. The count stayed at 13 until more of nitrogen's steps were added, which made it 14, but that came after these results had been seen, so the gain is no test. It grew the metal in just 2 of 12 more that had been set aside as poorer tests. It grew a conducting nitride in 2 of 10 that did, and only from 450 °C. Of 28 that gave an oxide, another nitride or nothing, it wrongly grew the conductor in 11 (4 with that crowding), and nothing in 14. With O₂ or O₃ as the only co-reactant, all 12 processes of Co, Cu, Ni and W really gave oxides, but it gave the metal in 7. It was off by a mean 122 K (23% of the absolute temperature; +89 K with its sign) in 11 lowest reported temperatures of growth, most of all on the nitrides, against 79 K for guessing their median. In 11 temperatures of decomposition, many only bounds and none on Cu or Ni, it was off by 264 K (51%; +264 K), or 135 K (26%; +84 K) with graphite, against 66 K. Those figures count as 650 °C the 2 that didn't grow below that, and the 7 that didn't decompose (1 with graphite).", "Against the tabulated enthalpies of 26 whole reactions of 12 precursors (halides, carbonyls and RuO₄), for each molecule of precursor, the mean absolute error was 1.57 eV (47% of the mean size) in rev-vdW-DF2, 1.59 (47%) in r²SCAN+rVV10, 1.94 (57%) in optB88-vdW and 1.76 (52%) in RPBE. Every one was too far uphill in every method, so the methods' spread doesn't show this error. VASP repeated three of them in all but RPBE, and was a further 0.05 to 0.36 eV uphill (2% to 13% of the error). In rev-vdW-DF2, 93 differences between them of over 0.3 eV (5.1 on average) were 15% off, and 95% had the right sign. So rev-vdW-DF2 missed our pass mark (0.5 eV and 15%). For 3 that burn two precursors' ligands, the mean absolute error was 5.53 eV (8.9% of the mean size) in rev-vdW-DF2, 4.46 (7.1%) in r²SCAN+rVV10, 5.67 (9.1%) in optB88-vdW and 4.88 (7.8%) in RPBE. So rev-vdW-DF2 missed our pass mark (the same).", "Against 15 barriers of small molecules on Ru, Rh, Ir and NiAl, derived from measurements (three are those of functionals that match molecular beams, one of them RPBE), the mean absolute error was 0.41 eV (46% of the mean size) in rev-vdW-DF2, 0.50 (55%) in r²SCAN+rVV10, 0.35 (39%) in optB88-vdW and 0.16 (18%) in RPBE. On average rev-vdW-DF2 put the 7 from the gas 0.56 eV (77%) too low, the 5 splittings on the surface 0.29 eV (31%) too low and the 3 recombinations 0.28 eV (22%) too high. In rev-vdW-DF2, 29 differences between them of over 0.2 eV (0.87 on average) were 58% off, and 86% had the right sign. So rev-vdW-DF2 missed our pass mark (0.2 eV and 25%, with differences under 50% off and 85% right in sign). RPBE met it. Trends between faces are barely tested. No measured case had a halogen, a precursor or a large ligand, or was on Mo or a silicide.", "Against 9 binding energies of H, O and small molecules on Ru, Rh and Ir, derived from measurements, the mean absolute error was 0.33 eV (29% of the mean size) in rev-vdW-DF2, 0.49 (43%) in r²SCAN+rVV10, 0.33 (29%) in optB88-vdW and 0.29 (25%) in RPBE. In rev-vdW-DF2, all of them were too strong. RPBE's error is mostly that of NH₃ and two alkanes, which it binds too weakly or not at all. In rev-vdW-DF2, 7 differences between them of over 0.2 eV (0.61 on average) were 25% off, and 100% had the right sign. So rev-vdW-DF2 missed our pass mark (0.2 eV and 25%, with differences under 50% off and 85% right in sign). Trends between faces are barely tested. No measured case had a halogen, a precursor or a large ligand, or was on Mo or a compound."], "this_network": {"fragments": 96, "steps": {"with a saddle": 134, "with no saddle on their lowest proposed path": 9, "with an estimated top": 6, "dropped, since a fragment of theirs falls apart by itself": 1}, "layers": 19}, "how_steps_are_given": "Each functional's list is the reaction energy and the barrier (electronic, in eV), and log10 of the rate constant per second at 200, 300 and 400 °C. All are for the bare face, and count from reactants that lie apart, so crowding changes them. A rate is the constant times each reactant's coverage, and a landing's is for one site at its dose's pressure. The bonds and the prefactor are rev-vdW-DF2's, and the prefactor goes with the electronic barrier at 300 °C. The lists of fastest steps rank only scissions, chosen transfers and desorption, and not additions or most other reverse steps, which may be faster.", "cycle": {"simulation": "rev-vdW-DF2's at 400 °C", "outcome": "no growth of Ti5Si3, with solid SiC favoured", "route": "A closed route for one unit of film, which doesn't run at any useful rate. It's pieced together from the commonest steps in any of that simulation's cycles, with a preference for taking up a co-reactant and for ordinary by-products.", "net": {"reaction": "5 TiCpCl3(g) + 7 SiH3N(CH3)2(g) → Ti5Si3(s) + 4 cyclo[CH(SiH3)CHCHCHCH](g) + CpH(g) + 7 CH3NCH2(g) + 15 HCl(g)", "electronic energy, and free energy at 200, 300 and 400 °C with each gas at 1 bar, in eV": {"rev-vdW-DF2": [27.84, 16.53, 14.48, 12.43], "r²SCAN+rVV10": [30.24, 18.93, 16.88, 14.83], "optB88-vdW": [29.35, 18.04, 16.0, 13.95], "RPBE": [24.99, 13.68, 11.64, 9.59]}, "agreement": "The functionals agree on the sign at 300 °C, where they differ by up to 5.24 eV, or 36% of its mean size.", "by_other_methods": {"about": "Enthalpy at 298 K, partly from measurement. The gases and the solid's free atoms are in each method, in Gaussians, with rev-vdW-DF2's vibrations. The atoms condense by their elements' measured enthalpies of sublimation (CRC Handbook, 2000), and a compound forms from its elements in rev-vdW-DF2. It has no spin–orbit coupling, whose lowering of a heavy atom would put deposition further downhill. No rate or simulation uses it. Against the tabulated enthalpies of 12 reductions of gaseous halides and oxides by H₂, the mean absolute error was 0.46 eV (20% of the mean size) in ωB97M-V, 0.55 (23%) in ωB97M(2) and 0.35 (15%) in CCSD(T). So ωB97M-V missed our pass mark (0.5 eV and 15%). On the 26 reactions by which the slabs' methods were checked, the mean absolute error was 0.72 eV (21% of the mean size) in ωB97M-V, 0.85 (25%) in ωB97M(2) and 0.32 (9.4%) in CCSD(T). On the 3 that burn ligands, the mean absolute error was 1.68 eV (2.7% of the mean size) in ωB97M-V, 1.68 (2.7%) in ωB97M(2) and 0.32 (2.1%) in CCSD(T) (on the 1 that gave a value). No scored case had Rh or Ir.", "enthalpy_at_25_°C_eV": {"CCSD(T)": 25.35, "ωB97M-V": 22.84, "ωB97M(2)": 25.43}}}, "doses": [{"dose": "TiCpCl3", "sum": "5 TiCpCl3(g) + 3 Si* → Ti5Si3(s) + 5 cyclo[CCCCHCH]* + 15 HCl(g)", "steps": [{"step": "TiCpCl3(g) → TiCpCl3*", "times": "5", "rev-vdW-DF2": [-2.57, 0.0, 3.7, 3.7, 3.7], "r²SCAN+rVV10": [-2.69, 0.0, 3.7, 3.7, 3.7], "optB88-vdW": [-2.6, 0.0, 3.7, 3.7, 3.7], "RPBE": [-1.03, 0.0, 3.7, 3.7, 3.7]}, {"step": "TiCpCl2* → TiCpCl* + Cl*", "times": "5", "rev-vdW-DF2": [-0.6, 0.41, 8.7, 9.4, 9.9], "r²SCAN+rVV10": [-0.71, 0.35, 9.4, 10.0, 10.4], "optB88-vdW": [-0.6, 0.37, 9.1, 9.7, 10.2], "RPBE": [-0.51, 0.35, 9.4, 10.0, 10.4], "bonds_at_the_saddle": "Ti–Cl 3.27 Å", "log10_prefactor": 13.0}, {"step": "TiCpCl* → Ti(Cp)* + Cl*", "times": "5", "rev-vdW-DF2": [-0.61, 0.44, 7.8, 8.8, 9.4], "r²SCAN+rVV10": [-0.62, 0.5, 7.1, 8.2, 9.0], "optB88-vdW": [-0.65, 0.42, 8.0, 8.9, 9.6], "RPBE": [-1.1, 0.11, 11.3, 11.7, 11.9], "bonds_at_the_saddle": "Ti–Cl 2.80 Å", "log10_prefactor": 12.6}, {"step": "Ti(Cp)* → Ti(cyclo[CCHCHCHCH])* + H*", "times": "5", "rev-vdW-DF2": [-0.74, 5.8, 6.9, 7.7], "r²SCAN+rVV10": [-0.78, 0.84, 5.1, 6.4, 7.3], "optB88-vdW": [-0.58, 0.88, 4.6, 6.0, 6.9], "RPBE": [-0.17, 1.09, 2.4, 4.2, 5.4], "bonds_at_the_saddle": "C–H 1.52 Å", "log10_prefactor": 13.7}, {"step": "Ti(cyclo[CCHCHCHCH])* → Ti* + cyclo[CCHCHCHCH]*", "times": "5", "rev-vdW-DF2": [0.32, 0.75, 4.6, 5.9, 6.9], "r²SCAN+rVV10": [0.43, 0.9, 3.0, 4.6, 5.8], "optB88-vdW": [0.36, 0.74, 4.7, 6.1, 7.1], "RPBE": [0.55, 2.5, 4.3, 5.5], "bonds_at_the_saddle": "Ti–C 3.96 Å", "log10_prefactor": 12.6}, {"step": "cyclo[CCHCHCHCH]* → cyclo[CCCHCHCH]* + H*", "times": "5", "rev-vdW-DF2": [-1.62, 0.3, 10.9, 11.2, 11.5], "r²SCAN+rVV10": [-1.73, 0.31, 10.7, 11.1, 11.4], "optB88-vdW": [-1.61, 0.34, 10.4, 10.8, 11.1], "RPBE": [-1.49, 0.37, 10.1, 10.6, 10.9], "bonds_at_the_saddle": "C–H 1.44 Å", "log10_prefactor": 13.8}, {"step": "cyclo[CCCHCHCH]* → cyclo[CCCCHCH]* + H*", "times": "5", "rev-vdW-DF2": [-0.99, 1.29, 0.8, 2.9, 4.4], "r²SCAN+rVV10": [-1.05, 1.36, 0.0, 2.2, 3.8], "optB88-vdW": [-0.93, 1.37, -0.1, 2.2, 3.8], "RPBE": [-0.78, 1.44, -0.9, 1.5, 3.3], "bonds_at_the_saddle": "C–H 1.68 Å", "log10_prefactor": 14.2}, {"step": "Ti* → Ti(s)", "times": "5", "reaction_energy_eV": {"rev-vdW-DF2": 0.0, "r²SCAN+rVV10": -0.03, "optB88-vdW": -0.03, "RPBE": 0.03}}, {"step": "TiCpCl3* + H* → TiCpCl2* + HCl*", "times": "15", "note": "Its top isn't a converged saddle, but is held where a learned potential's was.", "rev-vdW-DF2": [1.06, 1.71, -4.1, -0.9, 1.3], "r²SCAN+rVV10": [1.28, 1.79, -5.0, -1.7, 0.7], "optB88-vdW": [1.28, 1.76, -4.7, -1.4, 0.9], "RPBE": [1.54, 1.9, -6.1, -2.6, -0.1], "log10_prefactor": 14.1}, {"step": "TiCpCl2* + Cl* → TiCpCl3*, with no saddle by assumption", "times": "10", "note": "Many starts of TiCpCl3* fell apart as they relaxed on the learned potential PET-MAD, so the simulation lets it split and rejoin with no saddle, beside any path that has one. DFT didn't test that.", "reaction_energy_eV": {"rev-vdW-DF2": 2.63, "r²SCAN+rVV10": 2.61, "optB88-vdW": 2.4, "RPBE": 1.79}}, {"step": "HCl* → HCl(g)", "times": "15", "rev-vdW-DF2": [0.48, 0.48, 9.7, 10.4, 10.9], "r²SCAN+rVV10": [0.53, 0.53, 9.2, 10.0, 10.6], "optB88-vdW": [0.49, 0.49, 9.6, 10.4, 10.9], "RPBE": [0.08, 0.08, 13.0, 13.1, 13.1], "log10_prefactor": 14.7}, {"step": "Ti(s) + Si* → TiSi(s)", "times": "5", "reaction_energy_eV": {"rev-vdW-DF2": -1.29, "r²SCAN+rVV10": -1.45, "optB88-vdW": -1.22, "RPBE": -1.39}}, {"step": "5/2 TiSi(s) → 1/2 Ti5Si3(s) + Si*", "times": "2", "reaction_energy_eV": {"rev-vdW-DF2": 0.51, "r²SCAN+rVV10": 0.6, "optB88-vdW": 0.47, "RPBE": 0.6}}]}, {"dose": "SiH3N(CH3)2", "sum": "7 SiH3N(CH3)2(g) + 5 cyclo[CCCCHCH]* → 4 cyclo[CH(SiH3)CHCHCHCH](g) + CpH(g) + 7 CH3NCH2(g) + 3 Si*", "steps": [{"step": "SiH3N(CH3)2(g) → SiH3N(CH3)2*", "times": "7", "rev-vdW-DF2": [-3.05, 0.0, 5.0, 4.9, 4.9], "r²SCAN+rVV10": [-3.24, 0.0, 5.0, 4.9, 4.9], "optB88-vdW": [-2.97, 0.0, 5.0, 4.9, 4.9], "RPBE": [-1.79, 0.0, 5.0, 4.9, 4.9]}, {"step": "SiH3N(CH3)2* → SiH2N(CH3)2* + H*", "times": "7", "rev-vdW-DF2": [-1.21, 0.34, 10.2, 10.7, 11.1], "r²SCAN+rVV10": [-1.26, 0.37, 9.8, 10.4, 10.8], "optB88-vdW": [-1.16, 0.38, 9.7, 10.4, 10.8], "RPBE": [-1.1, 0.4, 9.5, 10.2, 10.6], "bonds_at_the_saddle": "Si–H 2.00 Å", "log10_prefactor": 13.7}, {"step": "SiH2N(CH3)2* → SiHN(CH3)2* + H*", "times": "7", "rev-vdW-DF2": [-0.75, 0.41, 8.8, 9.5, 10.0], "r²SCAN+rVV10": [-0.76, 0.53, 7.5, 8.4, 9.1], "optB88-vdW": [-0.73, 0.42, 8.7, 9.4, 9.9], "RPBE": [-0.67, 0.56, 7.1, 8.2, 8.9], "bonds_at_the_saddle": "Si–H 2.01 Å", "log10_prefactor": 13.1}, {"step": "SiHN(CH3)2* → SiN(CH3)2* + H*", "times": "7", "rev-vdW-DF2": [-0.63, 0.68, 6.5, 7.8, 8.6], "r²SCAN+rVV10": [-0.64, 0.76, 5.7, 7.1, 8.0], "optB88-vdW": [-0.6, 0.74, 5.9, 7.3, 8.2], "RPBE": [-0.56, 5.6, 7.0, 7.9], "bonds_at_the_saddle": "Si–H 1.94 Å", "log10_prefactor": 13.8}, {"step": "SiN(CH3)2* → N(CH3)2* + Si*", "times": "7", "rev-vdW-DF2": [-0.31, 3.7, 5.4, 6.6], "r²SCAN+rVV10": [-0.4, 1.06, 2.5, 4.4, 5.8], "optB88-vdW": [-0.24, 0.99, 3.2, 5.0, 6.3], "RPBE": [0.0, 0.82, 5.0, 6.5, 7.5], "bonds_at_the_saddle": "N–Si 2.52 Å", "log10_prefactor": 13.8}, {"step": "N(CH3)2* → CH3NCH2* + H*", "times": "7", "rev-vdW-DF2": [-1.29, 0.78, 5.8, 7.1, 7.9], "r²SCAN+rVV10": [-1.33, 0.81, 5.5, 6.8, 7.7], "optB88-vdW": [-1.24, 0.8, 5.6, 6.8, 7.7], "RPBE": [-1.05, 0.86, 4.9, 6.3, 7.3], "bonds_at_the_saddle": "C–H 1.84 Å", "log10_prefactor": 13.9}, {"step": "cyclo[CCCCHCH]* + H* → cyclo[CCCHCHCH]*", "times": "5", "rev-vdW-DF2": [0.99, 2.27, -10.6, -6.4, -3.4], "r²SCAN+rVV10": [1.05, 2.41, -12.0, -7.6, -4.5], "optB88-vdW": [0.93, 2.3, -10.9, -6.6, -3.6], "RPBE": [0.78, 2.22, -10.0, -5.9, -3.0], "bonds_at_the_saddle": "C–H 1.68 Å", "log10_prefactor": 13.6}, {"step": "cyclo[CCCHCHCH]* + H* → cyclo[CCHCHCHCH]*", "times": "5", "rev-vdW-DF2": [1.62, 1.91, -6.7, -3.2, -0.8], "r²SCAN+rVV10": [1.73, 2.04, -8.1, -4.3, -1.7], "optB88-vdW": [1.61, 1.95, -7.1, -3.6, -1.0], "RPBE": [1.49, 1.86, -6.1, -2.7, -0.3], "bonds_at_the_saddle": "C–H 1.44 Å", "log10_prefactor": 13.6}, {"step": "cyclo[CCHCHCHCH]* + H* → (Cp)*", "times": "5", "rev-vdW-DF2": [0.9, 1.66, -4.7, -1.6, 0.6], "r²SCAN+rVV10": [1.01, 1.79, -6.0, -2.7, -0.4], "optB88-vdW": [0.83, 1.65, -4.6, -1.5, 0.7], "RPBE": [0.69, 1.54, -3.4, -0.5, 1.5], "bonds_at_the_saddle": "C–H 1.53 Å", "log10_prefactor": 13.0}, {"step": "(Cp)* + H* → CpH*", "rev-vdW-DF2": [1.38, 1.88, -6.7, -3.3, -0.8], "r²SCAN+rVV10": [1.42, 2.0, -8.0, -4.3, -1.7], "optB88-vdW": [1.42, 1.95, -7.5, -3.9, -1.4], "RPBE": [1.39, 1.88, -6.8, -3.3, -0.9], "bonds_at_the_saddle": "C–H 1.45 Å", "log10_prefactor": 13.3}, {"step": "CpH* → CpH(g)", "rev-vdW-DF2": [2.26, 2.26, -5.9, -1.8, 1.1], "r²SCAN+rVV10": [2.37, 2.37, -7.2, -2.8, 0.2], "optB88-vdW": [2.1, 2.1, -4.2, -0.4, 2.3], "RPBE": [9.9, 11.3, 12.2], "log10_prefactor": 18.1}, {"step": "CH3NCH2* → CH3NCH2(g)", "times": "7", "rev-vdW-DF2": [2.88, 2.88, -12.1, -6.9, -3.2], "r²SCAN+rVV10": [3.06, 3.06, -14.1, -8.5, -4.6], "optB88-vdW": [2.79, 2.79, -11.2, -6.1, -2.6], "RPBE": [1.59, 1.59, 1.5, 4.4, 6.4], "log10_prefactor": 18.4}, {"step": "Si* + H* → SiH*", "times": "4", "rev-vdW-DF2": [0.9, 1.14, 1.4, 3.5, 5.0], "r²SCAN+rVV10": [0.99, 1.22, 0.6, 2.8, 4.4], "optB88-vdW": [0.88, 1.16, 1.2, 3.3, 4.8], "RPBE": [0.83, 1.09, 2.0, 3.9, 5.3], "bonds_at_the_saddle": "Si–H 2.11 Å", "log10_prefactor": 13.5}, {"step": "SiH* + H* → SiH2*", "times": "4", "rev-vdW-DF2": [0.86, 1.24, 0.4, 2.6, 4.2], "r²SCAN+rVV10": [0.9, 1.25, 0.3, 2.6, 4.2], "optB88-vdW": [0.84, 1.25, 0.3, 2.6, 4.2], "RPBE": [0.8, 1.13, 1.6, 3.6, 5.1], "bonds_at_the_saddle": "Si–H 2.12 Å", "log10_prefactor": 13.6}, {"step": "(Cp)* + SiH2* → cyclo[CH(SiH2)CHCHCHCH]*", "times": "4", "rev-vdW-DF2": [1.04, 1.38, -1.4, 1.1, 2.9], "r²SCAN+rVV10": [0.99, 1.32, -0.8, 1.7, 3.4], "optB88-vdW": [0.94, 1.4, -1.7, 0.9, 2.7], "RPBE": [0.57, 1.3, -0.5, 1.8, 3.5], "bonds_at_the_saddle": "Si–C 2.42 Å", "log10_prefactor": 13.3}, {"step": "cyclo[CH(SiH2)CHCHCHCH]* + H* → cyclo[CH(SiH3)CHCHCHCH]*, with no saddle by assumption", "times": "4", "note": "Many starts of cyclo[CH(SiH3)CHCHCHCH]* fell apart as they relaxed on the learned potential PET-MAD, so the simulation lets it split and rejoin with no saddle, beside any path that has one. DFT didn't test that.", "reaction_energy_eV": {"rev-vdW-DF2": 1.32, "r²SCAN+rVV10": 1.37, "optB88-vdW": 1.27, "RPBE": 0.93}}, {"step": "cyclo[CH(SiH3)CHCHCHCH]* → cyclo[CH(SiH3)CHCHCHCH](g)", "times": "4", "rev-vdW-DF2": [2.68, 2.68, -10.0, -5.1, -1.7], "r²SCAN+rVV10": [2.84, 2.84, -11.8, -6.6, -3.0], "optB88-vdW": [2.58, 2.58, -9.0, -4.3, -1.0], "RPBE": [1.64, 1.64, 1.1, 4.0, 6.1], "log10_prefactor": 18.4}]}]}, "competing_reactions": {"fastest_steps_of_each_reactant_and_ligand": {"TiCpCl3*": [{"step": "TiCpCl3* → TiCpCl2* + Cl*", "note": "Its top isn't a converged saddle, but is held where a learned potential's was.", "rev-vdW-DF2": [-2.63, 0.01, 12.1, 12.1, 12.1], "r²SCAN+rVV10": [-2.61, 0.01, 12.1, 12.1, 12.1], "optB88-vdW": [-2.4, 0.01, 12.2, 12.2, 12.2], "RPBE": [-1.79, 0.0, 12.3, 12.3, 12.3], "log10_prefactor": 12.2}, {"step": "TiCpCl3* → Ti(cyclo[CCHCHCHCH])Cl3* + H*", "note": "Its lowest proposed path had no saddle. Any further barrier is the height of a pose on that path over the lowest one.", "rev-vdW-DF2": [-2.32, 6.0, 7.2, 8.0], "r²SCAN+rVV10": [-2.31, 0.76, 6.2, 7.3, 8.1], "optB88-vdW": [-2.06, 6.1, 7.2, 8.1], "RPBE": [-1.33, 0.84, 5.4, 6.7, 7.6], "log10_prefactor": 14.0}, {"step": "TiCpCl3* → TiCl3* + (Cp)*", "rev-vdW-DF2": [-1.88, 1.34, -0.1, 2.3, 4.0], "r²SCAN+rVV10": [-1.84, 1.42, -0.9, 1.6, 3.4], "optB88-vdW": [-1.69, 1.3, 0.3, 2.6, 4.2], "RPBE": [-1.31, 1.49, -1.7, 1.0, 2.9], "bonds_at_the_saddle": "Ti–C 2.25 Å", "log10_prefactor": 14.0}, {"step": "TiCpCl3* → TiCpCl3(g)", "rev-vdW-DF2": [2.57, 2.57, -8.2, -3.6, -0.4], "r²SCAN+rVV10": [2.69, 2.69, -9.5, -4.7, -1.4], "optB88-vdW": [2.6, 2.6, -8.5, -3.9, -0.7], "RPBE": [1.03, 1.03, 8.1, 9.9, 11.0], "log10_prefactor": 19.0}], "SiH3N(CH3)2*": [{"step": "SiH3N(CH3)2* → SiH2N(CH3)2* + H*", "values": "as above"}, {"step": "SiH3N(CH3)2* → N(CH3)2* + SiH3*", "rev-vdW-DF2": [-0.5, 0.6, 7.1, 8.2, 8.9], "r²SCAN+rVV10": [-0.51, 0.73, 5.7, 7.0, 8.0], "optB88-vdW": [-0.42, 0.6, 7.2, 8.2, 9.0], "RPBE": [-0.2, 0.66, 6.5, 7.7, 8.5], "bonds_at_the_saddle": "N–Si 3.19 Å", "log10_prefactor": 13.5}, {"step": "SiH3N(CH3)2* → SiH3N(CH3)2(g)", "rev-vdW-DF2": [3.05, 3.05, -12.8, -7.3, -3.4], "r²SCAN+rVV10": [3.24, 3.24, -14.9, -9.0, -4.8], "optB88-vdW": [2.97, 2.97, -12.0, -6.6, -2.8], "RPBE": [1.79, 1.79, 0.5, 3.8, 6.0], "log10_prefactor": 19.5}], "(Cp)*": [{"step": "(Cp)* → cyclo[CCHCHCHCH]* + H*", "rev-vdW-DF2": [-0.9, 0.76, 6.1, 7.3, 8.1], "r²SCAN+rVV10": [-1.01, 0.78, 5.9, 7.1, 8.0], "optB88-vdW": [-0.83, 0.82, 5.4, 6.8, 7.7], "RPBE": [-0.69, 0.85, 5.1, 6.5, 7.4], "bonds_at_the_saddle": "C–H 1.53 Å", "log10_prefactor": 14.0}]}, "the_precursor_alone": {"about": "One dose and purge of the precursor on the clean face at 400 °C, in rev-vdW-DF2's simulation.", "gases_given_off_less_taken_up_per_nm2": {"H2(g)": 4.7, "TiCpCl3(g)": -3.9, "TiCl4(g)": 2.8, "TiCl3(g)": 0.066}, "left_on_each_nm2": {"cyclo[CCCCHCH]*": 3.8, "H*": 2.1, "Ti*": 0.93}, "one_of_its_routes": "TiCpCl3(g) → 3/4 TiCl4(g) + 1/4 Ti* + cyclo[CCCCHCH]* + 3/2 H2(g)", "steps": [{"step": "TiCpCl3(g) → TiCpCl3*", "values": "as above"}, {"step": "TiCpCl3* → TiCpCl2* + Cl*, with no saddle by assumption", "note": "Many starts of TiCpCl3* fell apart as they relaxed on the learned potential PET-MAD, so the simulation lets it split and rejoin with no saddle, beside any path that has one. DFT didn't test that.", "reaction_energy_eV": {"rev-vdW-DF2": -2.63, "r²SCAN+rVV10": -2.61, "optB88-vdW": -2.4, "RPBE": -1.79}}, {"step": "TiCpCl2* → TiCpCl* + Cl*", "values": "as above"}, {"step": "TiCpCl* → Ti(Cp)* + Cl*", "values": "as above"}, {"step": "Ti(Cp)* → Ti(cyclo[CCHCHCHCH])* + H*", "values": "as above"}, {"step": "Ti(cyclo[CCHCHCHCH])* → Ti* + cyclo[CCHCHCHCH]*", "values": "as above"}, {"step": "cyclo[CCHCHCHCH]* → cyclo[CCCHCHCH]* + H*", "values": "as above"}, {"step": "cyclo[CCCHCHCH]* → cyclo[CCCCHCH]* + H*", "values": "as above"}, {"step": "Ti* + Cl* → TiCl*", "times": "3/4", "rev-vdW-DF2": [0.4, 0.86, 4.0, 5.6, 6.7], "r²SCAN+rVV10": [0.39, 0.9, 3.6, 5.3, 6.5], "optB88-vdW": [0.36, 0.82, 4.5, 6.0, 7.1], "RPBE": [0.2, 0.74, 5.3, 6.7, 7.6], "bonds_at_the_saddle": "Ti–Cl 2.94 Å", "log10_prefactor": 13.2}, {"step": "TiCl* + Cl* → TiCl2*", "times": "3/4", "rev-vdW-DF2": [0.51, 0.85, 4.0, 5.6, 6.7], "r²SCAN+rVV10": [0.51, 0.89, 3.6, 5.3, 6.4], "optB88-vdW": [0.47, 0.8, 4.6, 6.1, 7.1], "RPBE": [0.37, 0.74, 5.2, 6.6, 7.5], "bonds_at_the_saddle": "Ti–Cl 2.83 Å", "log10_prefactor": 13.1}, {"step": "TiCl2* + Cl* → TiCl3*", "times": "3/4", "rev-vdW-DF2": [0.57, 0.94, 3.1, 4.8, 6.0], "r²SCAN+rVV10": [0.56, 0.98, 2.7, 4.5, 5.8], "optB88-vdW": [0.53, 0.9, 3.5, 5.2, 6.4], "RPBE": [0.45, 0.88, 3.7, 5.4, 6.5], "bonds_at_the_saddle": "Ti–Cl 2.91 Å", "log10_prefactor": 13.1}, {"step": "TiCl3* + Cl* → TiCl4*, with no saddle by assumption", "times": "3/4", "note": "Many starts of TiCl4* fell apart as they relaxed on the learned potential PET-MAD, so the simulation lets it split and rejoin with no saddle, beside any path that has one. DFT didn't test that.", "reaction_energy_eV": {"rev-vdW-DF2": 2.29, "r²SCAN+rVV10": 2.37, "optB88-vdW": 2.17, "RPBE": 1.97}}, {"step": "TiCl4* → TiCl4(g)", "times": "3/4", "rev-vdW-DF2": [2.75, 2.75, -11.5, -6.6, -3.2], "r²SCAN+rVV10": [2.92, 2.92, -13.4, -8.1, -4.5], "optB88-vdW": [2.77, 2.77, -11.8, -6.8, -3.4], "RPBE": [1.37, 1.37, 3.1, 5.5, 7.1], "log10_prefactor": 17.6}, {"step": "2 H* → H2*", "times": "3/2", "rev-vdW-DF2": [2.3, 2.41, -12.1, -7.6, -4.4], "r²SCAN+rVV10": [2.49, 2.59, -14.1, -9.2, -5.8], "optB88-vdW": [2.28, 2.4, -12.1, -7.5, -4.4], "RPBE": [2.16, 2.29, -10.9, -6.5, -3.5], "bonds_at_the_saddle": "H–H 0.84 Å", "log10_prefactor": 13.6}, {"step": "H2* → H2(g)", "times": "3/2", "rev-vdW-DF2": [0.38, 0.38, 10.9, 11.4, 11.8], "r²SCAN+rVV10": [0.42, 0.42, 10.5, 11.1, 11.5], "optB88-vdW": [0.36, 0.36, 11.2, 11.7, 12.0], "RPBE": [0.17, 0.17, 13.0, 13.1, 13.1], "log10_prefactor": 14.8}]}, "by_thermodynamics": {"about": "Each reactant's most favourable overall reaction by itself or with the film, whatever its rate, among the calculated solids and this network's gases, by rev-vdW-DF2's free energy at 300 °C.", "TiCpCl3": {"reaction": "32/5 Ti5Si3(s) + TiCpCl3(g) → 24/5 Ti5Si4(s) + 3/2 TiCl2(s) + 5/2 TiH2(s) + 5 TiC(s)", "electronic energy, and free energy at 200, 300 and 400 °C with each gas at 1 bar, in eV": {"rev-vdW-DF2": [-9.52, -8.27, -7.92, -7.57], "r²SCAN+rVV10": [-9.93, -8.68, -8.33, -7.98], "optB88-vdW": [-10.07, -8.82, -8.47, -8.12], "RPBE": [-4.8, -3.56, -3.21, -2.85]}, "agreement": "The functionals agree on the sign at 300 °C, where they differ by up to 5.26 eV, or 75% of its mean size."}, "SiH3N(CH3)2": {"reaction": "7 Ti5Si3(s) + SiH3N(CH3)2(g) → 11/2 Ti5Si4(s) + 9/2 TiH2(s) + 2 TiC(s) + TiN(s)", "electronic energy, and free energy at 200, 300 and 400 °C with each gas at 1 bar, in eV": {"rev-vdW-DF2": [-9.8, -8.61, -8.28, -7.93], "r²SCAN+rVV10": [-10.08, -8.89, -8.56, -8.21], "optB88-vdW": [-10.1, -8.92, -8.58, -8.24], "RPBE": [-6.18, -4.99, -4.66, -4.31]}, "agreement": "The functionals agree on the sign at 300 °C, where they differ by up to 3.92 eV, or 52% of its mean size."}}, "decomposition_in_the_gas": {"method": "Single points in Gaussian bases in our DFT code, on PBE0-D3(BJ) structures, for the single steps that a search with the learned potential OrbMol-v2 found likeliest. Saddles have transition-state theory's rates, and bonds that break without one a ceiling, from rejoining at every collision. The rates are for 10 Pa of the vapour in 100 Pa of N2, and are forward ones alone, so less is lost where the products rejoin. Surfaces, chains and routes of several steps aren't counted, and can be far faster. Against 5 measured rates of silanes' and aluminium alkyls' eliminations at high pressure, the rates were off by a mean factor of 18.1 in ωB97M-V, 19.8 in PBE0-D3(BJ) and 86.0 in r²SCAN-D4. As free-energy barriers, in ωB97M-V, 8 differences between them of over 0.2 eV (0.68 on average) were 29% off, and 100% had the right sign. So ωB97M-V missed our pass mark (tenfold, with differences under 50% off and 85% right in sign). No transition metal's rate was checked, nor the slowing at low pressure. These rates aren't in the simulation.", "TiCpCl3": {"fastest_at_400_°C": "TiCpCl3 → TiCl3 + Cp", "doubts": ["Some of these results are doubtful; see the notes after them."], "log10 of a ceiling on the calculated channels' forward rate per second at 200, 300 and 400 °C": {"ωB97M-V": [-12.3, -6.8, -3.0], "PBE0-D3(BJ)": [-13.6, -7.9, -3.9], "r²SCAN-D4": [-15.0, -9.1, -4.9], "ωB97M(2)": [-17.0, -10.7, -6.3], "CCSD(T)": [-16.8, -10.5, -6.1]}, "notes_on_the_results": {"doubts": ["ωB97M-V's energy of TiCpCl3 → TiCl3 + Cp is 40 kJ/mol below CCSD(T)'s 346 (both electronic), so the main value is unsure."]}}, "SiH3N(CH3)2": {"fastest_at_400_°C": "SiH3N(CH3)2 → SiHN(CH3)2 + H2", "log10 of the calculated channels' forward rate per second at 200, 300 and 400 °C": {"ωB97M-V": [-14.8, -9.8, -6.3], "PBE0-D3(BJ)": [-13.4, -8.7, -5.3], "r²SCAN-D4": [-12.9, -8.3, -4.9], "ωB97M(2)": [-15.8, -10.6, -7.0], "CCSD(T)": [-15.0, -10.0, -6.5]}}}}, "simulated_growth": {"about": "Simulated every 25 °C. Growth is the metal's atoms a nm² in the last cycle, and counts from 0.15. It's unlimited, as in chemical vapour deposition, if it's over 30 or if a dose of the precursor by itself still deposits over a quarter as much after 200 to 1,900 s of it, on the shared steps, which lack any traps or routes that this cycle's add. That deposit may then still be changing, by tenfold or more. What one reactant deposits otherwise is named at about that share, and etching is a net loss of the metal. Such rates assume an endless supply of gas. Self-limited growth needn't be saturated, since the cycle may clear the residues that stop a reactant by itself. A window is where growth is self-limited, the metal's share of the deposit is within 9 at.% of the film's, the precursor doesn't go on depositing with its residues, and no foreign solid is named. One is named only if it's favoured at the end of every dose (in unlimited growth, of the precursor's), among the elements and the incomplete set of compounds, nearly all binary, that were calculated. The face also has to hold over one atom a nm² of each of its foreign elements, even if only in whole ligands, so a solid may be favoured within a window too. Of several, the one that gains most for each of its atoms is named, though another may be more stable. All four functionals put every checked deposition from a halide, a carbonyl or RuO4 too far uphill, by about half of its enthalpy's mean size, so a lack of growth, or etching, may be false even where they agree.", "doubt": "The precursor's carbon has no sink in the model's main runs, so any that stays shuts the face, and limits the growth by assumption. A lack of deposition by the precursor alone, or a window's upper end, is therefore no sign that it's stable. In the other limit, if its carbon can also become graphite with no barrier, which may be too easy, the precursor alone still stops up to 650 °C in rev-vdW-DF2. Other residues, or fragments that don't reach bare C, can still shut the face, so that is no sign of stability either.", "rev-vdW-DF2": {"outcomes": {"50 °C": "no growth of Ti5Si3", "75 to 125 °C": "no growth of Ti5Si3, with solid TiH2 favoured", "150 to 200 °C": "no growth of Ti5Si3", "225 to 250 °C": "no growth of Ti5Si3, with solid Si3N4 favoured", "275 to 650 °C": "no growth of Ti5Si3, with solid SiC favoured"}, "°C": [100, 150, 200, 250, 300, 350, 400], "Ti in a cycle": [0, 0, 0, 0, 0, 0, 0], "Si in a cycle": [0, 0, 0, 0, 0, 0, 0], "Ti from the precursor alone, with no sink for its carbon": [0, 0, 0, 0, 0, 0, 0], "Ti from the precursor alone, if its residues can form solids, and its carbon graphite, with no barrier": [0, 0, 0, 0, 0, 0, 0.017], "still_changing_in_the_last_cycle": "200 °C", "C left in broken ligands by its first dose": [7.5, 7.2, 7.1, 6.8, 6.6, 11, 19], "at_400_°C_where_the_cycles_give_no_growth": {"left_on_each_nm2": {"Si*": 17, "cyclo[CCCCHCH]*": 3.5, "H*": 1.9, "C*": 0.57}}}, "r²SCAN+rVV10": {"°C": [100, 150, 200, 250, 300, 350, 400], "Ti in a cycle": [0, 0, 0, 0, 0, 0, 0], "Si in a cycle": [0, 0.0052, 0.0069, 0, 0, 0, 0], "Ti from the precursor alone, with no sink for its carbon": [0, 0, 0, 0, 0, 0, 0], "Ti from the precursor alone, if its residues can form solids, and its carbon graphite, with no barrier": [0, 0, 0, 0, 0, 0, 0], "C left in broken ligands by its first dose": [7.5, 7.0, 7.1, 7.2, 6.2, 6.4, 11], "at_400_°C_where_the_cycles_give_no_growth": {"left_on_each_nm2": {"Si*": 17, "CH3NCH*": 2.3, "H*": 2.1, "cyclo[CCCCHCH]*": 2.1}, "most_limiting_step": "None was confirmed. Making CH3NCH* → CH3N* + CH* ten times faster both ways raises the growth a few cycles later from 1.2e-07 to 1.4e-05, the most of 34 tried that pile up no residue, but that gain fades. Over the last 20 of 200 more cycles the mean growth is 5.2e-07 with that haste, and 4.1e-08 without. No other step was followed so long."}}, "optB88-vdW": {"outcomes": {"50 to 125 °C": "no growth of Ti5Si3, with solid TiH2 favoured", "150 to 225 °C": "no growth of Ti5Si3", "250 to 275 °C": "no growth of Ti5Si3, with solid Si3N4 favoured", "300 to 650 °C": "no growth of Ti5Si3, with solid SiC favoured"}, "°C": [100, 150, 200, 250, 300, 350, 400], "Ti in a cycle": [0, 0, 0, 0, 0, 0, 0], "Si in a cycle": [0, 0, 0.046, 0, 0, 0, 0], "Ti from the precursor alone, with no sink for its carbon": [0, 0, 0, 0, 0, 0, 0], "Ti from the precursor alone, if its residues can form solids, and its carbon graphite, with no barrier": [0, 0, 0, 0, 0, 0, 0], "still_changing_in_the_last_cycle": "200 °C", "C left in broken ligands by its first dose": [7.5, 7.1, 7.2, 7.0, 6.6, 8.5, 20], "at_400_°C_where_the_cycles_give_no_growth": {"left_on_each_nm2": {"Si*": 17, "cyclo[CCCCHCH]*": 3.8, "H*": 2.0, "C*": 0.46}}}, "RPBE": {"outcomes": {"50 °C": "no growth of Ti5Si3", "75 to 100 °C": "no growth of Ti5Si3, with solid TiH2 favoured", "125 to 300 °C": "no growth of Ti5Si3", "325 to 450 °C": "no growth of Ti5Si3, with solid SiC favoured", "475 °C": "no growth of Ti5Si3, with solid C favoured", "500 to 650 °C": "no growth of Ti5Si3, with solid SiC favoured"}, "°C": [100, 150, 200, 250, 300, 350, 400], "Ti in a cycle": [0, 0, 0.016, 0, 0, 0, 0], "Si in a cycle": [0, 0, 0.019, 0, 0, 0, 0], "Ti from the precursor alone, with no sink for its carbon": [0, 0, 0, 0, 0, 0, 0], "Ti from the precursor alone, if its residues can form solids, and its carbon graphite, with no barrier": [0, 0, 0, 0, 0, 0, 0], "still_changing_in_the_last_cycle": "125 and 225 °C", "C left in broken ligands by its first dose": [5.3, 5.4, 5.5, 6.2, 8.5, 11, 11], "at_400_°C_where_the_cycles_give_no_growth": {"left_on_each_nm2": {"Si*": 17, "H*": 1.7, "C*": 1.7, "cyclo[CCCCHCH]*": 1.3}}}, "rev-vdW-DF2, if every adsorbate crowds every other": {"50 °C": "no growth of Ti5Si3", "75 to 200 °C": "no growth of Ti5Si3, with solid TiH2 favoured", "225 to 275 °C": "no growth of Ti5Si3", "300 to 450 °C": "no growth of Ti5Si3, with solid SiC favoured", "475 to 550 °C": "no growth of Ti5Si3, with solid TiC favoured", "575 to 650 °C": "no growth of Ti5Si3, with solid SiC favoured"}, "rev-vdW-DF2, if a metal atom can join or leave the film with one halogen, as at a kink": {"50 °C": "no growth of Ti5Si3", "75 to 125 °C": "no growth of Ti5Si3, with solid TiH2 favoured", "150 to 200 °C": "no growth of Ti5Si3", "225 to 250 °C": "no growth of Ti5Si3, with solid Si3N4 favoured", "275 to 650 °C": "no growth of Ti5Si3, with solid SiC favoured"}}, "one_simulated_cycle": {"about": "Cycle 100 of rev-vdW-DF2's simulation at 400 °C, on each nm². Only the largest amounts are given.", "doses": [{"dose": "TiCpCl3", "gases_given_off_less_taken_up": {}, "left_after_its_purge": {"Si*": 17, "cyclo[CCCCHCH]*": 3.5, "H*": 1.9, "C*": 0.57, "CHCHC*": 0.34, "CH3NCH*": 0.1}, "change_in_solids": {}}, {"dose": "SiH3N(CH3)2", "gases_given_off_less_taken_up": {}, "left_after_its_purge": {"Si*": 17, "cyclo[CCCCHCH]*": 3.5, "H*": 1.9, "C*": 0.57, "CHCHC*": 0.34, "CH3NCH*": 0.1}, "change_in_solids": {}}]}, "simulated_window_up_to_400_°C": {"rev-vdW-DF2": "none", "r²SCAN+rVV10": "none", "optB88-vdW": "none", "RPBE": "none", "agreement": "No functional has one.", "rev-vdW-DF2, if every adsorbate crowds every other": "none", "rev-vdW-DF2, if a metal atom can join or leave the film with one halogen, as at a kink": "none"}}